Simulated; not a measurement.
{"formula": "Sc3SnTe2", "space_group": "C2/m", "property": "optical response and colour of a metal", "method": {"name": "r²SCAN+rVV10", "program": "dft", "known_error": "In our tests on 21 metals, its reflectance near 633 nm missed the measured one by 4 percentage points in the median, but by 19 to 28 in copper, TiN and AuAl₂, and in an earlier test by 38 in VN."}, "notes": ["The spectrum is that of independent particles, without local fields or spin–orbit coupling. The free electrons' damping isn't calculated, but taken as 0.1 eV. The transitions between bands are smeared by 0.1 eV, and their lifetimes, which would smooth peaks and dips, are left out.", "A reflectance is a flat surface's at normal incidence, and the colour is that of its mirror reflection in daylight. They and ε are means over polarisations. The film is free-standing and has that mean ε, and the sunlight is AM1.5G. The sphere is far smaller than the wavelength, and a value for a range is a mean over photon energy.", "The lowest plasmon is taken as the first energy at which ε₁ rises through zero with an ε₂ under 2, or under 5 if that zero is sharp. The strongest peak of energy loss can lie far higher. Over 8 eV ε₁ often grazes zero, so the plasmon can be many eV wide, and another zero could have counted. Its energy hasn't been tested against measurement."], "values": {"unscreened_plasma_energy_of_free_electrons_eV": 3.54, "least_unscreened_plasma_energy_over_polarisations_eV": 3.45, "polarisation_of_plasmon_and_onset": "none, as they are those of the mean ε", "lowest_plasmon_eV": 15.98, "interband_onset_eV": null, "reflectance_percent": {"450 nm": 37, "550 nm": 38, "633 nm": 42, "650 nm": 43}, "permittivity_at_633_nm": {"ε1": 4.0, "ε2": 13}, "interband_ε2": {"0.5 eV": 2.5, "0.75 eV": 5.7, "1 eV": 9.1, "1.25 eV": 12, "1.5 eV": 13, "2 eV": 13, "3 eV": 9.0, "5 eV": 8.2}, "colour_CIELAB": {"L*": 69, "a*": 2, "b*": 2, "C*": 3}, "sunlight_absorbed_by_an_opaque_piece_percent": 58, "daylight_through_a_10_nm_film_percent": 38, "width_of_hyperbolic_range_eV": 0.0, "absorption_of_a_small_sphere_in_water_um2_per_um3": {"400 to 700 nm": 17, "700 to 1350 nm": 6.7}, "mean_interband_ε2_from_800_to_2500_nm": 8.8}, "structure": {"cell": {"a": 7.186, "b": 12.451, "c": 7.206, "beta": 109.43}, "sites": [["Sc", "4i", 0.2636, 0, 0.7626], ["Sc", "8j", 0.2487, 0.3289, 0.7604], ["Sn", "4g", 0, 0.3326, 0], ["Te", "2a", 0, 0, 0], ["Te", "2d", 0, 0.5, 0.5], ["Te", "4h", 0, 0.1639, 0.5]], "relaxed_in": "r²SCAN+rVV10", "starting_structure": "a calculated one from the Alexandria database"}, "ground_state": {"method": "r²SCAN+rVV10", "program": "dft", "energy_above_hull_meV_per_atom": 27, "magnetic_order": "none"}, "notes_on_the_results": {"notes": ["The free electrons' plasma energy is 3.54 eV (3.6 at 6° from a, 3.6 along b and 3.5 nearly perpendicular to the ab plane). The mean ε₁ first rises through zero at 0.82 eV, but with an ε₂ of 9.1 that is too damped to count as a plasmon. The lowest zero that is sharp, or has little loss, is the plasmon at 15.98 eV.", "Up to 8 eV, the mean ε₂ of the transitions between bands has a local peak of 14 at 1.8 eV. It is already over 1 at 0.3 eV, the lowest energy that is looked at, so no onset is given. A clear window, in which it stays under 1 just above the plasmon, is looked for only where the plasmon lies under 5 eV.", "Between 0.5 and 5 eV, a small sphere of it in water absorbs with its most prominent peak at 0.76 eV, where its cross-section for each volume is 9.2 μm² per μm³ and ε is −3.5 + 8.6i for the polarisation that absorbs most. By 5 eV that cross-section has risen further, to 51. The sphere's plasmon needs ε₁ near −3.5 and a small ε₂.", "From 5.08 eV to 5.78 eV, ε₁ is negative for one polarisation and positive for another, and that is the widest of several such stretches. But to count as hyperbolic it has to be larger in size than ε₂ in both, and no such range is 0.05 eV wide. Within that stretch it comes nearest at 5.67 eV, where ε is −0.36 + 6.1i along a and 0.38 + 6.4i perpendicular to the ab plane."]}, "run_times": {"this_property": ["r²SCAN+rVV10 single point with independent-particle optics (12 atoms, 6×6×6 k-mesh, 195 bands, k·p interpolation between the k-points): 66 s on 16 vCPUs (AMD EPYC)."]}}